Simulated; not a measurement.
{"formula": "YMgSe2", "space_group": "R3m", "property": "relaxed structure and formation energy", "method": {"name": "r²SCAN", "program": "dft", "known_error": "On compounds other than oxides and halides in our tests, it missed measured formation enthalpies by 0.06 eV per atom and volumes by 1.6% on average. Its competing phases and elements may have used any of our builds. Put on one zero, their energies agreed within 0.13 meV per atom in nine of ten, but about one magnetic run in fifty ended in another state."}, "notes": ["A learned potential took the relaxation's first steps, and DFT finished it. No distortion of lower symmetry was looked for, except any that an order of spins or orbitals brings, so the crystal may be unstable against one.", "The hull is built from a list of measured and predicted phases of these elements, in the same method. Most of those were relaxed by a learned potential and then loosely by DFT, which in a few left the potential's cell as it was.", "In our tests the cohesive energies of 22 transition metals missed by 0.4 eV per atom on average, and a compound carries its elements' errors in proportion.", "The states at the Fermi level are averaged over about 0.1 eV.", "A label such as Se1 counts that element's sites, in the structure's order.", "The formation energy is relative to hcp Y (ferromagnetic in r²SCAN, unlike the real metal; the moments lower that metal by about 40 meV per Y atom), hcp Mg and trigonal Se.", "Our list of phases has no other structure of this formula, so none was compared.", "r²SCAN can give a metal moments that are too large, or that the real one lacks, and can choose the wrong order."], "caution": "Some of these results are doubtful; see the notes after them.", "values": {"formation_energy_eV_per_atom": -1.697, "energy_above_hull_meV_per_atom": 72, "cohesive_energy_eV_per_atom": 4.42, "band_gap_eV": 0.0, "states_at_fermi_level_per_eV_per_atom": 0.08, "unenhanced_sommerfeld_coefficient_mJ_per_K2_per_mol_of_atoms": 0.2, "density_g_per_cm3": 4.99, "volume_Å3_per_atom": 22.57, "magnetic_order": "ferromagnetic", "kind_of_order_is_decided_in_this_method": false, "net_moment_μB_per_formula_unit": 0.98, "dimensions_of_bonding": 3, "is_polar": true, "nearest_neighbours_Å": {"Mg–Se": 2.71, "Y–Se": 2.93}, "neighbours": {"Y": "6 Se (3 at 2.93 and 3 at 2.95 Å) [YSe₆ trigonal prism]", "Mg": "6 Se (3 at 2.71 and 3 at 2.75 Å) [MgSe₆ octahedron]", "Se1": "3 Mg at 2.71 Å and 3 Y at 2.95 Å", "Se2": "3 Mg at 2.75 Å and 3 Y at 2.93 Å"}, "shortest_distances_of_other_pairs_Å": {"Y–Mg": 3.49, "Y–Y": 3.88, "Mg–Mg": 3.88}, "lowest_mixture_of_other_formulas": [{"formula": "Y5Se6", "space_group": "C2/m", "share_of_atoms": 0.55, "formation_energy_eV_per_atom": -2.145, "structure_is_from": "Alexandria"}, {"formula": "MgSe", "space_group": "P6_3mc", "share_of_atoms": 0.4, "formation_energy_eV_per_atom": -1.473, "structure_is_from": "the Materials Project"}, {"formula": "Mg", "share_of_atoms": 0.05}], "energy_above_that_mixture_meV_per_atom": 72}, "structure": {"cell": {"a": 3.876, "c": 20.822}, "sites": [["Y", "3a", 0, 0, 0], ["Mg", "3a", 0, 0, 0.1678], ["Se", "3a", 0, 0, 0.5745], ["Se", "3a", 0, 0, 0.7576]], "relaxed_in": "r²SCAN", "before_relaxation": {"source": "a calculated one from the Alexandria database", "space_group": "R3m", "cell": {"a": 3.904, "c": 20.804}, "sites": [["Y", "3a", 0, 0, 0], ["Mg", "3a", 0, 0, 0.1675], ["Se", "3a", 0, 0, 0.5748], ["Se", "3a", 0, 0, 0.7566]]}}, "notes_on_the_results": {"notes": ["Through its 6 Se, Y shares a face with 1 Mg, edges with 6 Y and 3 Mg, and corners with 9 Mg. Through its 6 Se, Mg shares a face with 1 Y, edges with 3 Y and 6 Mg, and corners with 9 Y.", "The MgSe in the mixture lies 11 meV per atom below a measured form, which is in space group Fm-3m (COD 9008673).", "The magnetic order is undecided, since the lowest states are too close to rank with confidence.", "The Y ions lie on a symmetry axis and, by a rough count from the net moment, may have their d level partly filled, and no run started from a Jahn–Teller distortion that alternates from ion to ion. So r²SCAN could have missed a gap that needs such a distortion, or an order of the orbitals or charges.", "It has no gap, as the valence and conduction bands overlap, by at least 0.27 eV."]}, "run_times": {"relaxation_and_ground_state": ["The learned potential PET-MAD, first guess at the structure, which DFT may not use (4 atoms): 17 s on 4 vCPUs (AMD EPYC).", "r²SCAN single point, 7 runs: from 6 s (4 atoms, 392 k-points, light settings) to 31 s (8 atoms, 196 k-points, spin-polarised, light settings) on 4 vCPUs, summing to 89 s.", "r²SCAN single point, 2 runs (spin-polarised): 14 s (16 atoms, 128 k-points, light settings) and 15 s (8 atoms, 1,568 k-points) on 16 vCPUs (AMD EPYC).", "r²SCAN relaxation (4 atoms, 500 k-points, spin-polarised, 6 steps): 29 s on 4 vCPUs (Intel Xeon).", "r²SCAN relaxation, 2 runs (4 atoms, spin-polarised, 4 steps): 20 s (3,136 k-points) and 29 s (2,916 k-points) on 16 vCPUs.", "r²SCAN single point with band energies, 4 runs (4 atoms, 3,136 k-points, spin-polarised): from 10 s (bands at 4 k-points) to 23 s (bands at 836 k-points) on 16 vCPUs (AMD EPYC), summing to 67 s.", "Together these used 48 vCPU-minutes."]}}